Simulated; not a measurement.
{"formula": "C16H13ClN2S", "space_group": "P-1", "property": "orbital make-up of the electronic states", "method": {"name": "r²SCAN+rVV10, with Löwdin's projections of the states", "program": "our DFT code", "known_error": "In our tests on 61 crystals, our DFT code and VASP agreed within 0.05 eV on a centre and 1 point on a share nine times in ten, but another choice of orbitals often changes a share by 10 to 60% of itself, and typically moves a centre by 0.1 eV, or by 0.3 for an early metal's d and 0.7 for a metal's p."}, "notes": ["Our DFT code projects the states on free atoms' orbitals, made orthogonal by Löwdin's method, and our own script averages over energy, so counts and shares are approximate.", "A shell's centre is the mean energy of the middle 80% of its filled states, over all its element's atoms, and its marks are the means around their 10% and 90% points. Its count includes its share of the bonds, so a formally empty shell has one too.", "What a shell has below the lowest energy that is counted, as in the 2s bands of N, O and F, is left out, so its count can be short.", "Energies are from the valence-band top, and states are counted down to −12 eV. A shell may have gaps between its marks, so its centre is a mean and needn't be a level. Weight in a distant band can pull a mark far out, and the centre too.", "The shares of the highest filled and the lowest empty state are means over any states that are degenerate with them. Those within 0.3 eV can differ, since a flatter band nearby can outweigh that state.", "The rest of the states lies in shells that aren't named, such as most elements' outer s, or in no orbital, as between the atoms."], "caution": "The crystal's structure or ground state is in some doubt; see the notes after the results.", "structure": {"cell": {"a": 8.062, "b": 8.636, "c": 10.164, "alpha": 85.66, "beta": 83.37, "gamma": 71.85}, "sites": [["C", "2i", 0.0183, 0.1872, 0.3899], ["C", "2i", 0.0277, 0.6464, 0.6497], ["C", "2i", 0.0649, 0.3979, 0.2353], ["C", "2i", 0.1496, 0.0721, 0.3188], ["C", "2i", 0.1653, 0.5259, 0.5753], ["C", "2i", 0.1956, 0.283, 0.1624], ["C", "2i", 0.1829, 0.847, 0.9341], ["C", "2i", 0.238, 0.1201, 0.2047], ["C", "2i", 0.2722, 0.9756, 0.8861], ["C", "2i", 0.3003, 0.6747, 0.9019], ["C", "2i", 0.3139, 0.9776, 0.7353], ["C", "2i", 0.3812, 0.446, 0.4042], ["C", "2i", 0.4057, 0.6705, 0.7705], ["C", "2i", 0.41, 0.8078, 0.6952], ["C", "2i", 0.4697, 0.6294, 0.2306], ["C", "2i", 0.478, 0.4737, 0.2871], ["H", "2i", 0.0537, 0.8464, 0.5216], ["H", "2i", 0.0608, 0.8735, 0.8878], ["H", "2i", 0.1482, 0.8531, 0.0412], ["H", "2i", 0.1857, 0.944, 0.3501], ["H", "2i", 0.19, 0.0964, 0.9164], ["H", "2i", 0.1906, 0.399, 0.6121], ["H", "2i", 0.1921, 0.0255, 0.6867], ["H", "2i", 0.2219, 0.591, 0.9049], ["H", "2i", 0.2635, 0.321, 0.0735], ["H", "2i", 0.3401, 0.0289, 0.1496], ["H", "2i", 0.3947, 0.9496, 0.9324], ["H", "2i", 0.3911, 0.6278, 0.9782], ["H", "2i", 0.3928, 0.0589, 0.7046], ["N", "2i", 0.2547, 0.5639, 0.4712], ["N", "2i", 0.4773, 0.7514, 0.1782], ["S", "2i", 0.4463, 0.237, 0.446], ["Cl", "2i", 0.0162, 0.6007, 0.1784]], "relaxed_in": "r²SCAN+rVV10", "starting_structure": "a measured one from the Crystallography Open Database"}, "values": {"filled_shells": {"C 2p": {"electrons_per_atom": 2.8, "centre_eV": -5.15, "lower_mark_eV": -9.5, "upper_mark_eV": -1.7}, "H 1s": {"electrons_per_atom": 0.7, "centre_eV": -5.52, "lower_mark_eV": -9.8, "upper_mark_eV": -2.5}, "N 2p": {"electrons_per_atom": 3.4, "centre_eV": -3.79, "lower_mark_eV": -7.3, "upper_mark_eV": -1.4}, "S 3p": {"electrons_per_atom": 3.8, "centre_eV": -3.66, "lower_mark_eV": -7.9, "upper_mark_eV": -1.1}, "Cl 3p": {"electrons_per_atom": 5.1, "centre_eV": -3.77, "lower_mark_eV": -7.0, "upper_mark_eV": -1.9}}, "shares_within_0.3_eV_of_the_valence_band_top_percent": {"C 2p": 82, "N 2p": 9, "H 1s": 5, "S 3p": 3, "Cl 3p": 1, "the rest": 1}, "shares_within_0.3_eV_of_the_conduction_band_bottom_percent": {"C 2p": 72, "N 2p": 16, "S 3p": 6, "H 1s": 1, "Cl 3p": 1, "the rest": 3}, "shares_of_the_highest_filled_state_percent": {"C 2p": 83, "N 2p": 10, "H 1s": 3, "Cl 3p": 1, "S 3p": 1, "the rest": 1}, "shares_of_the_lowest_empty_state_percent": {"C 2p": 66, "N 2p": 20, "S 3p": 10, "H 1s": 1, "Cl 3p": 1, "the rest": 3}}, "ground_state": {"method": "r²SCAN+rVV10", "program": "our DFT code", "energy_above_hull_meV_per_atom": 253, "magnetic_order": "none"}, "notes_on_the_results": {"notes": ["The remaining notes are on the crystal's structure and ground state.", "Its volume ends 8% smaller than in the measured structure from which it began. The calculation leaves out thermal and zero-point expansion.", "In our tests on crystals of molecules, so narrow a gap in r²SCAN+rVV10 was typically 25 to 40% narrower than HSE06's, which may itself be too narrow."]}, "run_times": {"this_property": ["Our DFT code, r²SCAN+rVV10 single point with density of states (66 atoms, 36 k-points, 336-point k-mesh for the density of states): 4.3 min on 16 vCPUs (Intel Xeon)."]}}